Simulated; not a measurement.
{"formula": "Hf3Al3N", "space_group": "Fd-3m", "property": "orbital make-up of the electronic states", "method": {"name": "r²SCAN, with Löwdin's projections of the states", "program": "our DFT code", "known_error": "In our tests on 61 crystals, our DFT code and VASP agreed within 0.05 eV on a centre and 1 point on a share nine times in ten, but another choice of orbitals often changes a share by 10 to 60% of itself, and typically moves a centre by 0.1 eV, or by 0.3 for an early metal's d and 0.7 for a metal's p."}, "notes": ["Our DFT code projects the states on free atoms' orbitals, made orthogonal by Löwdin's method, and our own script averages over energy, so counts and shares are approximate.", "A shell's centre is the mean energy of the middle 80% of its filled states, over all its element's atoms, and its marks are the means around their 10% and 90% points. Its count includes its share of the bonds, so a formally empty shell has one too.", "What a shell has below the lowest energy that is counted, as in the 2s bands of N, O and F, is left out, so its count can be short.", "Energies are from the Fermi level, and states are counted down to −12 eV. A shell may have gaps between its marks, so its centre is a mean and needn't be a level. Weight in a distant band can pull a mark far out, and the centre too.", "Densities of states are of both spins, and are converged to about 5%, except beside narrow peaks and in dips. Those at the Fermi level are averaged over about 0.1 eV, so beside a steep edge they take in its tail.", "The rest of the states lies in shells that aren't named, such as most elements' outer s, or in no orbital, as between the atoms. Most metals' empty p shells aren't projected on, so their neighbours' counts and shares take in part of that weight.", "These states are calculated without spin–orbit coupling, which would split Hf 5d."], "values": {"filled_shells": {"Hf 5d": {"electrons_per_atom": 3.0, "centre_eV": -2.43, "lower_mark_eV": -5.9, "upper_mark_eV": -0.4}, "Al 3p": {"electrons_per_atom": 2.3, "centre_eV": -3.73, "lower_mark_eV": -7.8, "upper_mark_eV": -0.9}, "N 2p": {"electrons_per_atom": 4.1, "centre_eV": -5.02, "lower_mark_eV": -6.4, "upper_mark_eV": -3.3}}, "states_at_the_fermi_level_per_eV_per_atom": 0.41, "mean_states_per_eV_per_atom_in_ranges_from_the_fermi_level": {"−1.5 to 0 eV": 0.53, "−0.3 to 0 eV": 0.38, "0 to 0.3 eV": 0.43, "0 to 1.5 eV": 0.37}, "shares_at_the_fermi_level_percent": {"Hf 5d": 66, "Al 3p": 20, "N 2p": 4, "the rest": 9}, "states_at_the_fermi_level_per_eV_per_atom_of_its_element": {"Hf 5d": 0.63, "Al 3p": 0.19, "N 2p": 0.12}}, "structure": {"origin_choice": 2, "cell": {"a": 12.12}, "sites": [["Hf", "48f", 0.4406, 0.125, 0.125], ["Al", "16c", 0, 0, 0], ["Al", "32e", 0.2105, 0.2105, 0.2105], ["N", "16d", 0.5, 0.5, 0.5]], "relaxed_in": "r²SCAN", "starting_structure": "a calculated one from the Alexandria database"}, "ground_state": {"method": "r²SCAN", "program": "our DFT code", "energy_above_hull_meV_per_atom": 37, "magnetic_order": "none"}, "notes_on_the_results": {"notes": ["Within 1.5 eV of the Fermi level the density of states, per eV and atom and averaged over about 0.1 eV, is highest (0.70) at −0.40 eV. It stays above half of that from −1.48 to +0.38 eV. Within 1.5 eV of the Fermi level it is lowest (0.25) at +0.50 eV."]}, "run_times": {"this_property": ["Our DFT code, r²SCAN single point with density of states (28 atoms, 5×5×5 k-mesh, 10×10×10 k-mesh for the density of states): 39 s on 16 vCPUs (AMD EPYC)."]}}